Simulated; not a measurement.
{"formula": "Na2BeF4", "space_group": "P2_1/c", "property": "band gap under pressure", "method": {"name": "r²SCAN, from cells of slightly less and more volume with the shape and atoms relaxed, at 0 K", "program": "dft", "known_error": "In our tests of r²SCAN on nine mostly stiff crystals without moments, the gap's dE/d ln V was on average 1.0 eV from the measured one and its dE/dP 7 meV per GPa, though a soft crystal's error per GPa can be many times that."}, "notes": ["The remaining notes are on the crystal's structure and ground state.", "The gap of a halide in r²SCAN is typically 25 to 35% too narrow, by our tests."], "structure": {"cell": {"a": 5.533, "b": 7.926, "c": 8.773, "beta": 118.44}, "sites": [["Na", "4e", 0.0865, 0.1562, 0.3735], ["Na", "4e", 0.3531, 0.0137, 0.1338], ["Be", "4e", 0.2544, 0.6952, 0.9621], ["F", "4e", 0.0154, 0.6821, 0.433], ["F", "4e", 0.1743, 0.6067, 0.7896], ["F", "4e", 0.2876, 0.5644, 0.1015], ["F", "4e", 0.4818, 0.1957, 0.9777]], "relaxed_in": "r²SCAN", "starting_structure": "a measured one from the Crystallography Open Database"}, "values": {"gap_slope_with_pressure_meV_per_GPa": 108, "gap_slope_with_log_volume_eV": -4.46, "least_direct_gap_slope_with_log_volume_eV": -4.46, "hydrostatic_bulk_modulus_GPa": 41.4}, "ground_state": {"method": "r²SCAN", "program": "dft", "energy_above_hull_meV_per_atom": 0, "band_gap_eV": 7.8, "magnetic_order": "none"}, "notes_on_the_results": {"notes": ["With 2% less and more volume (steps of 0.02 in ln V), and the shape and atoms relaxed, the pressure changes by +0.87 and −0.79 GPa, which is a bulk modulus of 41.4 GPa. Each 1% of volume changes a by 0.25%, b by 0.29% and c by 0.39%, and the angles too.", "The r²SCAN gap changes by +90 meV when squeezed and by −88 meV when stretched, so dE/d ln V is −4.46 eV and dE/dP is 107.6 meV per GPa.", "The gap stays direct, so the least direct gap has nearly the same slope."]}, "run_times": {"this_property": ["r²SCAN relaxation in a fixed cell, 7 runs (28 atoms, 120 k-points): from 12 s (1 step) to 26 s (4 steps) on 16 vCPUs (AMD EPYC), summing to 2.3 min.", "r²SCAN single point with band energies, 3 runs (28 atoms, 36 k-points, bands at 52 k-points): 10 s each on 16 vCPUs (AMD EPYC), summing to 30 s.", "Together these used 45 vCPU-minutes."]}}